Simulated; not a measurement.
{"formula": "AgCu2AsS4", "space_group": "I-42m", "property": "point defect", "of": {"defect": "V on Cu's site"}, "method": {"name": "r²SCAN supercell at one k-point, searched from several starting structures in PBEsol, corrected for its size, and set against HSE06's band edges", "program": "VASP 6.6.1, with our DFT code for the band edges and the permittivity, and pydefect 0.10.1 for the correction", "known_error": "Twenty-nine levels of Ti to Cu, nearly all in tetrahedral semiconductors, were 0.2 eV from measured ones on average, but both in gaps of over 3.5 eV were 0.8 too high; formation energies were 0.5 eV off for Schottky and Frenkel pairs, nearly all in halides, and a like calculation of neutral oxygen vacancies was 0.8 eV off."}, "notes": ["Charges from +4 to −4 were calculated, in a supercell of 48 atoms whose images lie 10.1 Å apart. There, at one mean-value k-point, away from Γ, VASP relaxed 45 defect structures with PBEsol, and then, with r²SCAN, the best at each charge that the defect held. A relaxation stops, often at its first step in the second functional, once it is predicted to gain under 4 meV more in the first or 8 meV in the second, and that gain is counted. One that runs out of steps may have up to 50 meV left. The size correction (after Kumagai and Oba) uses a static permittivity of 12.1 to 13.4 by axis, from our DFT code's perturbation theory with r²SCAN. That functional gives this crystal a direct gap of only 0.41 eV, so the permittivity is a rough one, from a coarse k-mesh that avoids the points of high symmetry.", "Only the nearest neighbours are listed, so longer bonds may be left out.", "The remaining notes are on the crystal's structure and ground state.", "r²SCAN puts Cu's and Ag's filled d levels too high, so such a compound's gap is typically 0.6 to 1.1 eV too narrow, and can close."], "caution": "Some of these results are doubtful; see the notes after them.", "values": {"stable_charges": null, "transition_levels": null, "formation_energy_with_fermi_level_at_valence_band_top_eV": null, "formation_energy_with_fermi_level_in_mid_gap_eV": null}, "structure": {"cell": {"a": 5.53, "c": 10.172}, "sites": [["Ag", "2a", 0, 0, 0], ["Cu", "4d", 0, 0.5, 0.25], ["As", "2b", 0, 0, 0.5], ["S", "8i", 0.2265, 0.2265, 0.3661]], "relaxed_in": "r²SCAN", "starting_structure": "a calculated one from the Alexandria database"}, "ground_state": {"method": "r²SCAN", "program": "our DFT code", "energy_above_hull_meV_per_atom": 21, "magnetic_order": "none"}, "notes_on_the_results": {"notes": ["The band edges are HSE06's, by our DFT code, 1.2 eV apart. Aligned by the mean electrostatic potential, HSE06's valence-band top lies 0.59 eV below r²SCAN's, and its conduction-band bottom 0.19 eV above r²SCAN's, whose gap is 0.42 eV with the supercell's settings. Unless it is said below, a deep level stays put while those edges move, so its depth changes by that edge's shift.", "The defect's levels aren't settled, since at a charge of −4 the whole cell rearranged. Started from the same rearrangement, the perfect supercell gains nothing that matters in PBEsol, so the rearrangement is the defect's own, and reaches too far for this cell.", "The study goes on without counting those runs of the defect, so none of the numbers below is settled. That leaves no calculated state at a charge of −4, though one there may be stable. It may lie far lower, so any formation energy below may be far too high, and any charge beyond those that were calculated is a guess. As the Fermi level rises through the gap, the defect's charge goes from +2 to +1, then 0, then −1, then −2. (+2/+1) lies 0.13 eV above the valence-band top and 1.06 eV below the conduction-band bottom. (+1/0) lies 0.72 eV above the valence-band top and 0.48 eV below the conduction-band bottom. (0/−1) lies 0.89 eV above the valence-band top and 0.31 eV below the conduction-band bottom. (−1/−2) lies 1.07 eV above the valence-band top and 0.13 eV below the conduction-band bottom.", "At a charge of +2, it has 4 S at 2.15 to 2.26 Å, where Cu had 4 S at 2.29 Å. At a charge of +1, with one unpaired electron and 75% of the atoms' spin on one V, it has 4 S at 2.20 to 2.29 Å, where Cu had 4 S at 2.29 Å. At a charge of 0, it has 4 S at 2.12 to 2.25 Å, where Cu had 4 S at 2.29 Å, and lies 0.3 Å off the site. At a charge of −1, with one unpaired electron, it has 4 S at 2.13 to 2.22 Å, where Cu had 4 S at 2.29 Å. At a charge of −2, it has 4 S at 2.13 to 2.20 Å, where Cu had 4 S at 2.29 Å.", "Formation energy, not settled: 2.25 eV with the Fermi level in mid-gap (1.51 eV at the valence-band top and 1.93 eV at the conduction-band bottom), under the conditions of growth that favour the defect most, with chemical potentials, counted from the elements at 0 K, of −3.73 eV for V and −0.66 eV for Cu, in equilibrium with solid AgS₂ (structure by analogy), solid Ag₇AsS₆ from the Materials Project, solid Ag₃AsS₄ from the Materials Project, solid Cu₉As₄S₁₂ (structure by analogy) and solid Cu₃VS₄ from the Materials Project. These energies put the crystal 21 meV per atom above its competing phases of other formulas, which is within the functional's error, so it is taken as level with them, which narrows the chemical potentials' range or fixes them.", "At a charge of 0 the defect can capture a hole from the valence-band top, which frees 0.72 eV. Its luminescence isn't settled, since with the atoms held the charge of +1 didn't stay on the defect, so these numbers are only for information. The atoms then move, by 5.3 amu^½ Å in mass-weighted distance, and give 0.22 eV to phonons, so the emission peaks at 0.49 eV. By the forces that set off that motion, the phonons' mean energy is 17 meV, and so the Huang–Rhys factor is 13. That makes the band 0.15 eV wide at half its height in the cold, and 0.26 eV at 300 K. The two states' parabolas cross 0.28 eV up, which is the classical barrier to capture without light. Any error in HSE06's gap passes into these energies.", "At a charge of −3 and −4 at least one starting structure didn't settle, or rearranged the whole cell, and is left out. Where V has a partly filled d or f shell, its levels are less sure, since r²SCAN misplaces such a shell. The spin isn't settled, since with two unpaired electrons the charge of 0 lies only about 0.03 eV higher than with none. That near the valence-band top, and at so high a charge, (+2/+1) may not lie in the gap at all, given the error of the correction for the cell's size. That near the conduction-band bottom, and at so high a charge, (−1/−2) may not lie in the gap at all, given the error of the correction for the cell's size.", "These further numbers aren't settled. A state at a charge of −4 isn't counted, since the whole cell rearranged. If it is counted, then by r²SCAN's own states, at +2, +1, 0, −1, −2, −3 and −4, the uncounted state at a charge of −4 misses being stable by 1.48 eV. A carrier in a wide orbital is counted from its band edge there, and moves with it from r²SCAN to HSE06. The energy of so spread a hole depends on the cell. At its one k-point, the perfect crystal's highest filled level lies 0.24 eV below the valence-band top."]}, "run_times": {"this_property": ["Our DFT code, r²SCAN single point (8 atoms, 75 k-points): 4 s on 4 vCPUs (AMD EPYC 9R45).", "Our DFT code, HSE06 single point with band energies (8 atoms, 5×5×5 k-mesh, bands at 1 k-point): 59 s on 16 vCPUs (AMD EPYC).", "Our DFT code, r²SCAN single point with band energies (8 atoms, 147 k-points, bands at 4 k-points): 10 s on 4 vCPUs (AMD EPYC).", "Our DFT code, r²SCAN DFPT permittivity and Born charges with their ground state (8 atoms, 75 k-points): 13 min on 4 vCPUs (Intel Xeon Platinum 8488C).", "Our DFT code, r²SCAN DFPT Γ-point phonons with their ground state (8 atoms, 75 k-points): 22 min on 4 vCPUs (Intel Xeon 6975P-C).", "pydefect, finite-size charge corrections, 48 runs: 2 to 3 s each on 4 vCPUs, summing to 1.7 min.", "Its runs, timed or not, include those on the perfect crystal, and any on an element, but not those behind its hull of competing phases."]}}